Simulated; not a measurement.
{"formula": "MnS", "space_group": "F-43m", "property": "relaxed structure and ground state", "method": {"name": "LDA", "program": "dft", "in_general": "The crystal is relaxed with density functional theory in a plane-wave PAW code, using LDA, the local density approximation, with spin. DFT starts from a learned potential's guess (PET-MAD or PET-OMat) where that lies near the starting structure, and from the starting structure too where the guess goes far. A few collinear magnetic orders are tried wherever a moment survives, and the relaxation keeps the starting symmetry unless such an order lowers it. All this is at 0 K, for perfectly ordered crystals, without zero-point energy, spin–orbit coupling, a Hubbard U or long-range dispersion forces.", "caveats": ["The ground state's runs didn't search the filling of the open d or f shell, so a state of lower energy, perhaps with a gap, may have been missed.", "Its PAW files were made for PBE, and in tests two programs' LDA formation energies typically differed by 0.01 eV per atom, and by 0.02 in oxides."]}, "caution": "Some of these results are doubtful; see the notes after them.", "structure": {"cell": {"a": 4.868}, "sites": [["Mn", "4a", 0, 0, 0], ["S", "4c", 0.25, 0.25, 0.25]], "relaxed_in": "LDA", "starting_structure": "a measured one from the Crystallography Open Database", "before_relaxation": {"space_group": "F-43m", "cell": {"a": 5.6}, "sites": [["Mn", "4a", 0, 0, 0], ["S", "4c", 0.25, 0.25, 0.25]]}}, "values": {"volume_Å3_per_atom": 14.42, "density_g_per_cm3": 5.01, "formation_energy_eV_per_atom": -0.372, "band_gap_eV": 0.0, "magnetic_order": "ferromagnetic", "net_spin_moment_μB_per_formula_unit": 0.2, "largest_atomic_spin_moment_μB": 0.17}, "measured": ["Measured at an unlisted temperature: a = 5.600 Å (Wyckoff, Crystal Structures, volume 1, 1963; COD 9008854). The relaxed volume is 34.3% smaller."], "notes_on_the_results": {"notes": ["Relaxed MnS: space group F-43m, 2 atoms in the primitive cell, 14.42 Å³ per atom, 5.01 g/cm³", "Neighbours: Mn has 4 S at 2.11 Å [MnS₄ tetrahedron]. S has 4 Mn at 2.11 Å. The shortest Mn–Mn distance is 3.44 Å.", "Formation energy: −0.372 eV per atom, from α-Mn (space group I-43m) and orthorhombic S₈ (space group Fddd).", "Magnetism: undecided, since the lowest states are too close to rank with confidence. The results here are for one of them, which is ferromagnetic, with a net moment of 0.20 μB per formula unit (μ₀M = 0.079 T). The moments within atomic spheres, whose radii are about 0.4 of each atom's shortest bond and so grow with it, are Mn 0.17 μB. DFT often gives a metal weak moments that the real one lacks, so these may not be real.", "This is the lowest state found from 13 collinear starts. On the structure relaxed from parallel spins, rougher runs with fewer k-points give the states these energies in meV per Mn: parallel (0.1 μB on Mn), 0; no moments, +0.9. With each relaxed and with the full k-points, the best other state lies 0.6 meV per Mn higher.", "Band gap (LDA): none, so it is a metal. The density of states at the Fermi level, averaged over about 0.1 eV, is 1.22 per eV per atom. Its spin polarisation is 36%, in favour of the minority spin."]}, "run_times": {"this_calculation": ["LDA single point, 21 runs: from 2 s (2 atoms, 12×12×12 k-mesh, light settings) to 49 s (8 atoms, 432 k-points, spin-polarised, light settings) on 4 vCPUs (Intel Xeon), summing to 4.6 min.", "LDA relaxation, 9 runs: from 7 s (4 atoms, 256 k-points, spin-polarised, 4 steps) to 7.2 min (4 atoms, 784 k-points, spin-polarised, 16 steps) on 4 vCPUs (Intel Xeon), summing to 12 min.", "LDA relaxation, 2 runs (spin-polarised, 4 steps): 26 s (2 atoms, 19×19×19 k-mesh) and 37 s (4 atoms, 2,916 k-points) on 16 vCPUs (Intel Xeon).", "LDA single point with band energies (2 atoms, 19×19×19 k-mesh, bands at 232 k-points, spin-polarised): 15 s on 4 vCPUs (Intel Xeon).", "Together these used 85 vCPU-minutes."]}}